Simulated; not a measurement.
{"formula": "Cu2MgSiTe4", "space_group": "I-42m", "property": "band gap", "method": {"name": "HSE06, without phonons or spin–orbit coupling, but for the values that name the coupling", "program": "dft", "known_error": "In our tests on 80 compounds of Cu or Ag, HSE06 missed the measured gap by 0.35 eV on average, and was usually too narrow."}, "notes": ["The change that spin–orbit coupling makes to the gap is from HSE06 made self-consistent with it.", "Coordinates of k are in the reciprocal axes of the conventional cell."], "values": {"band_gap_eV": 1.56, "gap_type": "indirect", "valence_top_at": "Γ", "conduction_bottom_at": "zone-boundary point k = (0.5, 0.5, 0)", "least_direct_gap_eV": 1.65, "least_direct_gap_at": "Γ", "band_gap_with_spin_orbit_eV": 1.34, "least_direct_gap_with_spin_orbit_eV": 1.42}, "structure": {"cell": {"a": 6.111, "c": 11.739}, "sites": [["Cu", "4d", 0, 0.5, 0.25], ["Mg", "2a", 0, 0, 0], ["Si", "2b", 0, 0, 0.5], ["Te", "8i", 0.2321, 0.2321, 0.3667]], "relaxed_in": "r²SCAN+rVV10", "starting_structure": "a calculated one, made by putting other elements into a structure from the Materials Project or the Crystallography Open Database and relaxing it with the learned potential PET-OMat"}, "ground_state": {"method": "r²SCAN+rVV10", "program": "dft", "energy_above_hull_meV_per_atom": 23, "band_gap_eV": 1.02, "band_gap_with_spin_orbit_eV": 0.86, "magnetic_order": "none"}, "run_times": {"this_property": ["HSE06 single point with band energies (8 atoms, 75 k-points, bands at 4 k-points): 59 s on 16 vCPUs (AMD EPYC).", "HSE06 single point (8 atoms, 16 k-points): 10 s on 16 vCPUs (AMD EPYC).", "HSE06+SOC single point (8 atoms, 16 k-points): 43 s on 16 vCPUs (AMD EPYC).", "Together these used 30 vCPU-minutes."]}}